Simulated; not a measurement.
{"formula": "GeSb4Te4", "space_group": "P-3m1", "property": "Bader charges", "method": {"name": "r²SCAN+rVV10, with Bader's analysis of the density", "program": "our DFT code", "known_error": "In our tests on over 100 crystals, our DFT code's and VASP's mean charges of an element differed by 0.01 e in the median, and by about 0.3 e at most, in perchlorates, where our DFT code's match a calculation with all the electrons."}, "notes": ["Sites are numbered by element in the order of the structure's list, and are given only where an element's atoms differ by 0.05 e or more.", "A Bader charge is not an oxidation state: in a salt it's usually smaller, and in an alloy it also counts how the atoms share the space.", "Our own script averages the atoms' charges, and gives any maximum of the density on a bond between two like atoms of a non-metal or metalloid to those atoms.", "Electrons between the atoms, as in an electride, count as an atom's unless the density has a maximum there.", "The values leave out spin–orbit coupling."], "caution": "The crystal's structure or ground state is in some doubt; see the notes after the results.", "structure": {"cell": {"a": 4.278, "c": 17.508}, "sites": [["Ge", "1a", 0, 0, 0], ["Sb", "2d", "1/3", "2/3", 0.2088], ["Sb", "2d", "1/3", "2/3", 0.5439], ["Te", "2c", 0, 0, 0.306], ["Te", "2d", "1/3", "2/3", 0.9049]], "relaxed_in": "r²SCAN+rVV10", "starting_structure": "a calculated one from the Materials Project"}, "values": {"mean_charges_e": {"Ge": 0.43, "Sb": 0.3, "Te": -0.41}, "charges_of_unlike_sites_e": {"Sb1": 0.56, "Sb2": 0.03, "Te1": -0.35, "Te2": -0.46}, "mean_basin_volumes_Å3": {"Ge": 20.3, "Sb": 29.3, "Te": 35.0}}, "ground_state": {"method": "r²SCAN+rVV10", "program": "our DFT code", "energy_above_hull_meV_per_atom": 23, "magnetic_order": "none"}, "notes_on_the_results": {"notes": ["The remaining notes are on the crystal's structure and ground state.", "The ground state's bands, in r²SCAN+rVV10, touch or overlap only slightly, and that functional can close a real gap."]}, "run_times": {"this_property": ["Our DFT code, r²SCAN+rVV10 single point with Bader charges (9 atoms, 441 k-points): 9 s on 16 vCPUs (AMD EPYC)."]}}